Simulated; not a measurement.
{"formula": "Mg2WO5", "space_group": "Cmcm", "property": "Seebeck coefficient against doping and temperature", "of": {"carriers": "holes"}, "method": {"name": "Boltzmann equation at a constant relaxation time, on r²SCAN's bands with spin–orbit coupling", "program": "The DFT code and BoltzTraP2 26.3.1", "known_error": "In our only tests with gaps over 1 eV in r²SCAN, on three oxides and TiCoSb, whose gaps reach 2.2 eV, it fell short of all 14 measured coefficients, typically by a third. Our checks add no k-points between the lines that a note describes, so a value can occasionally be off by several times what they show, above all where many bands cross near an edge, as in a supercell."}, "notes": ["Each mass is that of one parabolic band with as many holes and the same conductivity or Seebeck coefficient.", "The values without an axis are for grains of all orientations side by side.", "While one sign of carrier conducts, the coefficient depends on how the relaxation time changes with energy, and not on its length. The second set of values has scattering in proportion to the density of states, which in doped crystals missed measurements by more, nearly always falling short, and sometimes had the wrong sign.", "Doping only moves the Fermi level in the static crystal's bands, which is crude at 10²¹ per cm³. Phonon drag and polarons are left out, and whether the crystal can be so doped or so heated isn't calculated.", "The remaining notes are on the crystal's structure and ground state.", "The gap in r²SCAN is typically 20 to 30% too narrow, by our tests."], "caution": "Some of these results are doubtful; see the notes after them.", "structure": {"cell": {"a": 3.804, "b": 10.061, "c": 10.006}, "sites": [["Mg", "8f", 0, 0.1426, 0.0576], ["W", "4c", 0, 0.8223, 0.25], ["O", "4c", 0, 0.2838, 0.25], ["O", "8f", 0, 0.0446, 0.6243], ["O", "8f", 0, 0.2995, 0.5947]], "relaxed_in": "r²SCAN", "starting_structure": "a calculated one from the Alexandria database"}, "values": {"net_doping_per_cm3": [1e+18, 1e+19, 1e+20, 1e+21], "seebeck_coefficient_microvolt_per_K": {"300 K": [599, 401, 212, 74], "600 K": [700, 502, 307, 139], "900 K": [762, 564, 367, 184]}, "seebeck_coefficient_with_scattering_by_density_of_states_microvolt_per_K": {"300 K": [545, 348, 161, 25], "600 K": [632, 434, 238, 66], "900 K": [686, 488, 291, 107]}, "seebeck_coefficient_by_axis_microvolt_per_K": {"a": {"300 K": [590, 392, 203, 67], "600 K": [697, 499, 305, 149], "900 K": [781, 583, 388, 215]}, "b": {"300 K": [600, 402, 213, 70], "600 K": [696, 497, 302, 130], "900 K": [752, 554, 357, 173]}, "c": {"300 K": [599, 402, 213, null], "600 K": [706, 508, 314, null], "900 K": [null, null, null, null]}}, "conductivity_over_relaxation_time_1e18_per_ohm_m_s": {"300 K": [0.014, 0.14, 1.4, 12], "600 K": [0.013, 0.12, 1.2, 11], "900 K": [0.01, 0.1, 1.0, 9.1]}, "conductivity_over_relaxation_time_by_axis_1e18_per_ohm_m_s": {"a": {"300 K": [0.0044, 0.044, 0.42, 3.2], "600 K": [0.0036, 0.036, 0.35, 2.9], "900 K": [0.003, 0.03, 0.3, 2.7]}, "b": {"300 K": [0.021, 0.21, 2.1, 18], "600 K": [0.018, 0.18, 1.8, 15], "900 K": [0.014, 0.14, 1.4, 12]}, "c": {"300 K": [0.018, 0.18, 1.7, null], "600 K": [0.016, 0.16, 1.6, null], "900 K": [null, null, null, null]}}, "fermi_level_below_the_valence_band_top_eV": {"300 K": [-0.11, -0.05, 0.01, 0.14], "600 K": [-0.29, -0.17, -0.05, 0.11], "900 K": [-0.5, -0.32, -0.14, 0.07]}, "conductivity_mass_in_electron_masses": {"300 K": [2.0, 2.0, 2.0, 2.3], "600 K": [2.3, 2.3, 2.3, 2.6], "900 K": [2.7, 2.7, 2.8, 3.1]}, "seebeck_mass_in_electron_masses": {"300 K": [2.3, 2.3, 2.3, 2.6], "600 K": [2.5, 2.5, 2.5, 2.7], "900 K": [2.7, 2.7, 2.7, 2.8]}, "highest_power_factor_over_relaxation_time_1e10_W_per_m_K2_s": {"300 K": null, "600 K": 21, "900 K": 31}, "doping_at_that_power_factor_per_cm3": {"300 K": null, "600 K": 1e+21, "900 K": 1e+21}, "seebeck_coefficient_at_that_power_factor_microvolt_per_K": {"300 K": null, "600 K": 139, "900 K": 184}, "gap_of_these_bands_eV": 2.82}, "ground_state": {"method": "r²SCAN", "program": "dft", "energy_above_hull_meV_per_atom": 74, "magnetic_order": "none"}, "notes_on_the_results": {"notes": ["The bands have a gap of 2.82 eV, against a gap of 2.85 eV without spin–orbit coupling.", "Within 0.3 eV of their top, the valence bands have maxima at Γ (one valley) and at the zone-boundary point k = (0.5, 0.5, 0) (2 valleys, 0.30 eV lower). Here k is in the reciprocal axes of the conventional cell. Valleys with a barrier of under 15 meV between them count as one. Where two bands cross, the interpolation can make the crossing look like a valley.", "The sums count the calculated bands' states within 1.2 eV of the band edges, with BoltzTraP2's limit on the Fermi function's argument (fd._FD_XMAX) set to 60. For the second set, our script finds the mean squared velocity at each energy in bins of 0.005 meV, on up to eight randomly shifted k-meshes.", "BoltzTraP2 interpolated the bands from 549 k-points that symmetry leaves distinct, and misses further points near the edges by about 1 meV. The crystal's lattice planes lie up to 10.0 Å apart, so each k-point near a band edge was put on a line of 16 across the zone, at right angles to those planes. As a check, the sums were repeated with lines of half as many, and with a Fourier series that is smoother from one line to the next, each time with other random shifts. That changes the given tables of Seebeck coefficients and conductivities by 5% or less, with a coefficient's size taken as at least 86 μV/K and at most 500. Any that it changes by over 5%, or doesn't give, is null, as is an axis's coefficient wherever its conductivity is. So is any mass or power factor that rests on one, or itself changes by over 10%, or whose best doping isn't settled.", "The highest power factor is sought among the dopings of 10¹⁷ to 10²¹ per cm³ that give the coefficient the carriers' own sign, and leave the Fermi level within 0.5 eV of the gap. At 600 and 900 K it is still rising at one of those limits."]}, "run_times": {"this_property": ["r²SCAN+SOC single point with band energies, 4 runs (16 atoms, 48 k-points): from 18 s (bands at 50 k-points) to 1.9 min (bands at 210 k-points) on 16 vCPUs, summing to 3.7 min.", "BoltzTraP2, band interpolation and Boltzmann transport, 3 runs (16 atoms, 13 bands): from 21 s (305 irreducible k-points) to 35 s (549 irreducible k-points) on 4 vCPUs (AMD EPYC), summing to 78 s.", "BoltzTraP2, band interpolation and search for valleys (16 atoms, 13 bands, 134 irreducible k-points): 4 s on 4 vCPUs (Intel Xeon).", "Together these used 65 vCPU-minutes."]}}